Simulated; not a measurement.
{"formula": "Zn2Te3O7(TeO3)", "space_group": "Pnma", "property": "electric field gradients and quadrupole couplings", "method": {"name": "r²SCAN", "program": "dft", "known_error": "In our tests on 74 crystals, 83 quadrupole couplings of various elements lay typically 10% from the measured ones, and within 25% four times in five, though small ones can be far off."}, "notes": ["The gradients are for atoms at rest. Vzz is the tensor's principal value of largest size. A coupling is the size of eQVzz/h, for the isotope's tabulated quadrupole moment Q (Stone, IAEA, INDC(NDS)-0833, 2021). A site's number counts its element's sites in the structure's order.", "Spin–orbit coupling is left out, which can move the gradients at and beside Te. In our tests it moved some heavy elements' by next to nothing, and Bi's in Bi₂Se₃ by over half.", "The remaining notes are on the crystal's structure and ground state.", "The gap in r²SCAN is typically 20 to 30% too narrow, by our tests."], "structure": {"cell": {"a": 9.077, "b": 12.122, "c": 8.551}, "sites": [["Zn", "8d", 0.0128, 0.1229, 0.0221], ["Te", "4c", 0.1083, 0.25, 0.703], ["Te", "4c", 0.3299, 0.25, 0.1773], ["Te", "8d", 0.1477, 0.5143, 0.3372], ["O", "4c", 0.1217, 0.25, 0.1633], ["O", "4c", 0.4742, 0.25, 0.6281], ["O", "8d", 0.0074, 0.628, 0.3979], ["O", "8d", 0.1173, 0.5127, 0.1194], ["O", "8d", 0.1533, 0.63, 0.8166], ["O", "8d", 0.1944, 0.1141, 0.8536]], "relaxed_in": "r²SCAN", "starting_structure": "a calculated one from the Materials Project"}, "values": {"sites": {"Zn": {"Vzz_1e21_V_per_m2": -3.46, "asymmetry": 0.63, "Vzz_axis": "towards a neighbouring O", "isotope": "67Zn", "quadrupole_coupling_size_MHz": 10.2, "highest_NQR_line_MHz": 2.86}, "Te1": {"Vzz_1e21_V_per_m2": -55.1, "asymmetry": 0.01}, "Te2": {"Vzz_1e21_V_per_m2": -43.7, "asymmetry": 0.01}, "Te3": {"Vzz_1e21_V_per_m2": -46.2, "asymmetry": 0.38}, "O1": {"Vzz_1e21_V_per_m2": 9.91, "asymmetry": 0.32, "isotope": "17O", "quadrupole_coupling_size_MHz": 6.13, "highest_NQR_line_MHz": 1.8}, "O2": {"Vzz_1e21_V_per_m2": 11.9, "asymmetry": 0.2, "isotope": "17O", "quadrupole_coupling_size_MHz": 7.38, "highest_NQR_line_MHz": 2.2}, "O3": {"Vzz_1e21_V_per_m2": 12.2, "asymmetry": 0.39, "isotope": "17O", "quadrupole_coupling_size_MHz": 7.55, "highest_NQR_line_MHz": 2.2}, "O4": {"Vzz_1e21_V_per_m2": 11.3, "asymmetry": 0.21, "isotope": "17O", "quadrupole_coupling_size_MHz": 7.0, "highest_NQR_line_MHz": 2.08}, "O5": {"Vzz_1e21_V_per_m2": 9.75, "asymmetry": 0.72, "isotope": "17O", "quadrupole_coupling_size_MHz": 6.04, "highest_NQR_line_MHz": 1.67}, "O6": {"Vzz_1e21_V_per_m2": 11.7, "asymmetry": 0.59, "isotope": "17O", "quadrupole_coupling_size_MHz": 7.23, "highest_NQR_line_MHz": 2.05}}}, "ground_state": {"method": "r²SCAN", "program": "dft", "energy_above_hull_meV_per_atom": 17, "magnetic_order": "none"}, "run_times": {"this_property": ["r²SCAN single point with electric field gradients (64 atoms, 54 k-points): 59 s on 16 vCPUs (Intel Xeon)."]}}